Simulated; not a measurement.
{"film": "Ni", "face": "Ni(111)", "precursor": "Ni(CO)4", "co_reactants": ["HCHO"], "about": "A calculated cycle of thermal atomic layer deposition (ALD), in growth on one face of the film itself, so it says nothing of nucleation on another material. Its values are calculated, and use a measurement only where they say so. The precursor and the process may never have been tried, and volatility wasn't calculated. * marks an adsorbed species, (g) a gas and (s) a solid. Formulas show which atoms are joined, and no multiple bonds.", "caveat": "In rev-vdW-DF2's tests of this slab with Cl, CO and an adatom, a finer k-mesh than the energies' moved an energy of adsorption by up to 0.01 eV (0.8%), a wider cell (where the site was the same) by 0.007 eV (0.4%), and more held layers by 0.01 eV (0.6%), where the percentages are of those energies' mean size. r²SCAN+rVV10 makes the clean slab a stronger magnet than rev-vdW-DF2 does (0.81 μB an atom against 0.65), and can stand apart on it: counted from CH₄ and H₂, it puts a C atom 0.48 eV higher, against at most 0.13 on the pure metals without spin.", "series": ["Thermal ALD on Ni(111) with HCHO, in which the metal's precursor changes", "Thermal ALD on Ni(111) from Ni(CO)4, in which the co-reactant changes", "Thermal ALD from Ni(CO)4 and HCHO, in which the film or its face changes"], "conditions": "Ni(CO)4 at 10 Pa for 2 s, then HCHO at 100 Pa for 10 s, each followed by 5 s in vacuum.", "method": {"slab": "The slab was cut from the crystal at rev-vdW-DF2's lattice (a = 3.497 Å), and is 6.1 Å thick, with its lowest 50% of atoms held. It's a magnet in rev-vdW-DF2, with up to 0.7 μB on an atom, and the learned potentials that proposed its structures take no spin.", "dft": "Plane-wave PAW DFT in our DFT code. Each adsorbed fragment and each step was calculated alone on a slab about 11 to 14 Å wide. Learned potentials proposed poses and paths, and rev-vdW-DF2 gave the structures and the adsorbates' harmonic vibrations. r²SCAN+rVV10, optB88-vdW and RPBE are single points on those. optB88-vdW is close kin to rev-vdW-DF2, so their agreement shows little. RPBE has no dispersion, and can leave a molecule unbound on those structures, which acts as a false barrier to its landing, so its kinetics means little for bulky precursors.", "network": "The steps were listed by rule: the loss of each ligand, the scissions of small fragments, chosen transfers of H and of ligands, and the ways to volatile products. A step outside that list may be faster. A metal complex or silane that any of our cycles doses is taken only in the pose in which it lands, even where a step makes it on the face. Some have a form that is lower by 0.2 to about 2 eV, so such a step can be far too slow. No step here joins C* to C2*, which can matter. ", "rates": "Harmonic transition-state theory, on the adsorbates' own modes less a saddle's lowest, with those under 50 cm⁻¹ raised to that, and ideal gases with their full entropy. There's no tunnelling, and equivalent paths count once. Diffusion and a molecule's landing in its adsorbed state are assumed to have no barrier. An atom joins or leaves a solid, with no barrier, as a bare adatom. On a flat face a lone one usually lies well above the solid, so the last ligand may leave more easily at a real step or island. A metal atom can also do so with one of the face's O, as at a kink, and in a further run with one halogen. Either can give etching, which may or may not be real. Where DFT's layers of a compound film's own elements, or of Al or Zn, gather into islands, atoms also pass straight between those and the solids, which can speed etching as well as growth, though a step's values are a lone adatom's. Other atoms first have to leave theirs.", "simulation": "Our own mean-field rate equations, with 15 sites a nm² and nothing fitted to measurements, ran from the clean face for up to 100 cycles. Residues can go on building up for thousands, so even a growth that isn't marked as still changing may later fall, or stop. By-products never return, one with a metal, Si or B but no C or H leaves no faster than its vapour pressure in that functional allows (where it isn't also a reactant, and the calculated solids and 100 Pa of O2 can make it up; RPBE's is often many powers of ten above the others', and can give false etching), and the face keeps its structure. In a cycle, residues stay on top and block the face, and a solid that their chemical potentials favour is only noted. The precursor was also run by itself, on the steps that all its cycles on this face share, and once more with its metal's carbides, nitrides, oxides and phosphides free to grow and one atomic layer of the film within reach. Any carbon of its own can also become graphite, with no barrier, in a third such run, and in no other. In those three its own O, and its N except on a nitride, are crowded as its other fragments are. No other solid has a surface of its own, so the model can miss the growth of an oxide that ends a real window. The cycles ended sooner only where they repeated exactly, or were very slow to integrate. Any others are marked as still changing if their deposit varied by over 5% plus 0.005 atoms a nm² in the last 30, unless they swing. A swing's mean can depend on the time steps. Bare foreign adatoms that are under 1e-20 a site name no solid, unless the face also holds islands of them, or bare carbon chains.", "crowding": "A fragment's binding weakens as in DFT's layers of it, or of one with the same two or more atoms other than H, and steeply beyond the densest, which a small cell can make too sharp for a large ligand. Any other, and NH3, is raised by the layer's spreading pressure times its van der Waals footprint, and if it's volatile by at most its binding. Any attraction in DFT's layers is left out, unless single atoms gather into islands. A gas with a calculated vapour pressure counts as volatile above 1e-4 Pa, a sharp switch that can itself start or stop the growth. Only this cycle's own layers lend their curves, so another cycle on this face may crowd the same fragment differently. A molecule that may lie on top of the layer takes almost no room, so one that evaporates slowly can pile up past a layer. A metal complex's saddle is raised as its reactants are, and any other by the mean of its two sides. There are no hydrogen bonds between unlike species, so NH3 and H2O are hindered too much. In 5678 of our rev-vdW-DF2 calculations of a fragment or a saddle in a layer of another, made after this rule was chosen, the mean rise was 0.52 eV, and 0.80 eV by this rule, whose mean error was 0.50 eV (77% of the rises' mean size). 40% of those layers were of O, CO, Cl or F, and 75% on pure metals. A full layer can jam, since a step's products need their whole size in it, which can give a false lack of growth. Growth can be very sensitive to those sizes: making one residue 7% smaller cut one cycle's a hundredfold, and giving fragments that differ only in H their own sizes, in place of one, moved some onsets by over 200 K, in several functionals alike. The model also assumes that H crowds only H, that bare metal atoms crowd only each other, that a co-reactant's own O, N, halogen, Si, B, Al or Zn species crowd only each other (but for O beside a halide or oxide precursor), and that all the rest crowd each other. In DFT's layers those groups do crowd each other. The assumption stands in for a real layer's defects and for reactions on top of it, so the groups' amounts can add up to more than a real face holds. One further run has a single group."}, "checks_against_measurements": ["This model missed our pass mark against published processes (70% of each outcome right, and temperatures within 50 K, better than guessing their median and 75% in order). So did an earlier version, whose cases guided its changes. It ran at its own doses, on flat faces, and is fitted to no case, but wasn't built blind to any. Growth counted, self-limited or not, at any temperature that the paper tried, unless one foreign solid stayed favoured. The figures are rev-vdW-DF2's. Its new cases are too few for a pass. Of 6 processes that grew the metal, it grew it in 3, but all of those are just old cases with one more dose. In 6 that grew an oxide or a nitride, it grew no metal, but nothing else either. For 7 precursors, its temperatures of decomposition were a mean 219 K from the published ones (42% of the absolute temperature; +162 K with its sign), or 120 K (23%; +40 K) if their carbon can become graphite, against 85 K for guessing their median. Many of the published ones are only upper bounds, and one is disputed. On the old cases, which are no test of the changes, it grew the metal in 19 of the 24 that did (RPBE in 4, and rev-vdW-DF2 in 2 if every adsorbate crowds every other), and wrongly in 3 of the 11 that didn't. It was off by 78 K (16%; +58 K) in 18 lowest reported temperatures of growth, against 47 K for guessing, and by 267 K (50%; +255 K) in 8 of decomposition, or 126 K (24%; +37 K) with graphite, against 86 K. Temperatures outside 50 to 650 °C count as those ends, and without graphite 9 of the 15 precursors didn't decompose below 650 °C. Most of the processes that grew the metal burn the ligands of Ru, Rh or Ir, and none confirms the model's growth from a chloride, or of a silicide or an aluminide.", "The model also missed our pass mark on published processes for Co, Cu, Ni, Pt, W and four nitrides, with no silicide or aluminide among them. They were listed beforehand, but the model was then changed after runs on closely related cycles, and a few weren't calculated. In rev-vdW-DF2 it grew the metal in 13 of 15 that did (7 if every adsorbate crowds every other, and 4 in RPBE), though two of those were only a Cu precursor's own decomposition. The count stayed at 13 until more of nitrogen's steps were added, which made it 14, but that came after these results had been seen, so the gain is no test. It grew the metal in just 2 of 12 more that had been set aside as poorer tests. It grew a conducting nitride in 2 of 10 that did, and only from 450 °C. Of 28 that gave an oxide, another nitride or nothing, it wrongly grew the conductor in 11 (4 with that crowding), and nothing in 14. With O₂ or O₃ as the only co-reactant, all 12 processes of Co, Cu, Ni and W really gave oxides, but it gave the metal in 7. It was off by a mean 122 K (23% of the absolute temperature; +89 K with its sign) in 11 lowest reported temperatures of growth, most of all on the nitrides, against 79 K for guessing their median. In 11 temperatures of decomposition, many only bounds and none on Cu or Ni, it was off by 264 K (51%; +264 K), or 135 K (26%; +84 K) with graphite, against 66 K. Those figures count as 650 °C the 2 that didn't grow below that, and the 7 that didn't decompose (1 with graphite).", "Against the tabulated enthalpies of 26 whole reactions of 12 precursors (halides, carbonyls and RuO₄), for each molecule of precursor, the mean absolute error was 1.57 eV (47% of the mean size) in rev-vdW-DF2, 1.59 (47%) in r²SCAN+rVV10, 1.94 (57%) in optB88-vdW and 1.76 (52%) in RPBE. Every one was too far uphill in every method, so the methods' spread doesn't show this error. VASP repeated three of them in all but RPBE, and was a further 0.05 to 0.36 eV uphill (2% to 13% of the error). In rev-vdW-DF2, 93 differences between them of over 0.3 eV (5.1 on average) were 15% off, and 95% had the right sign. So rev-vdW-DF2 missed our pass mark (0.5 eV and 15%). For 3 that burn two precursors' ligands, the mean absolute error was 5.53 eV (8.9% of the mean size) in rev-vdW-DF2, 4.46 (7.1%) in r²SCAN+rVV10, 5.67 (9.1%) in optB88-vdW and 4.88 (7.8%) in RPBE. So rev-vdW-DF2 missed our pass mark (the same).", "Against 15 barriers of small molecules on Ru, Rh, Ir and NiAl, derived from measurements (three are those of functionals that match molecular beams, one of them RPBE), the mean absolute error was 0.41 eV (46% of the mean size) in rev-vdW-DF2, 0.50 (55%) in r²SCAN+rVV10, 0.35 (39%) in optB88-vdW and 0.16 (18%) in RPBE. On average rev-vdW-DF2 put the 7 from the gas 0.56 eV (77%) too low, the 5 splittings on the surface 0.29 eV (31%) too low and the 3 recombinations 0.28 eV (22%) too high. In rev-vdW-DF2, 29 differences between them of over 0.2 eV (0.87 on average) were 58% off, and 86% had the right sign. So rev-vdW-DF2 missed our pass mark (0.2 eV and 25%, with differences under 50% off and 85% right in sign). RPBE met it. Trends between faces are barely tested. No measured case had a halogen, a precursor or a large ligand, or was on Mo or a silicide.", "Against 9 binding energies of H, O and small molecules on Ru, Rh and Ir, derived from measurements, the mean absolute error was 0.33 eV (29% of the mean size) in rev-vdW-DF2, 0.49 (43%) in r²SCAN+rVV10, 0.33 (29%) in optB88-vdW and 0.29 (25%) in RPBE. In rev-vdW-DF2, all of them were too strong. RPBE's error is mostly that of NH₃ and two alkanes, which it binds too weakly or not at all. In rev-vdW-DF2, 7 differences between them of over 0.2 eV (0.61 on average) were 25% off, and 100% had the right sign. So rev-vdW-DF2 missed our pass mark (0.2 eV and 25%, with differences under 50% off and 85% right in sign). Trends between faces are barely tested. No measured case had a halogen, a precursor or a large ligand, or was on Mo or a compound."], "this_network": {"fragments": 37, "steps": {"with a saddle": 56, "with no saddle on their lowest proposed path": 2}, "layers": 10}, "how_steps_are_given": "Each functional's list is the reaction energy and the barrier (electronic, in eV), and log10 of the rate constant per second at 200, 300 and 400 °C. All are for the bare face, and count from reactants that lie apart, so crowding changes them. A rate is the constant times each reactant's coverage, and a landing's is for one site at its dose's pressure. The bonds and the prefactor are rev-vdW-DF2's, and the prefactor goes with the electronic barrier at 300 °C. The lists of fastest steps rank only scissions, chosen transfers and desorption, and not additions or most other reverse steps, which may be faster.", "cycle": {"simulation": "rev-vdW-DF2's at 75 °C", "outcome": "unlimited growth, with solid C favoured", "its last cycle's balance for each Ni atom, to two figures, without traces but with side reactions, which an endless supply of gas can make huge": "Ni(CO)4(g) + 1.7 HCHO(g) → Ni(s) + 5.7 CO(g) + 1.7 H2(g)", "route": "One closed route along that cycle's net flows, for one unit of Ni. Others run beside it, so its net reaction needn't be the balance. On balance this route takes up no HCHO.", "net": {"reaction": "Ni(CO)4(g) → Ni(s) + 4 CO(g)", "electronic energy, and free energy at 200, 300 and 400 °C with each gas at 1 bar, in eV": {"rev-vdW-DF2": [2.85, 0.69, 0.28, -0.12], "r²SCAN+rVV10": [2.96, 0.81, 0.4, 0.0], "optB88-vdW": [2.76, 0.6, 0.19, -0.21], "RPBE": [2.65, 0.5, 0.09, -0.31]}, "agreement": "The functionals agree on the sign at 300 °C, where they differ by up to 0.31 eV, or 129% of its mean size.", "by_other_methods": {"about": "Enthalpy at 298 K, partly from measurement. The gases and the solid's free atoms are in each method, in Gaussians, with rev-vdW-DF2's vibrations. The atoms condense by their elements' measured enthalpies of sublimation (CRC Handbook, 2000), and a compound forms from its elements in rev-vdW-DF2. It has no spin–orbit coupling, whose lowering of a heavy atom would put deposition further downhill. No rate or simulation uses it. Against the tabulated enthalpies of 12 reductions of gaseous halides and oxides by H₂, the mean absolute error was 0.46 eV (20% of the mean size) in ωB97M-V, 0.55 (23%) in ωB97M(2) and 0.35 (15%) in CCSD(T). So ωB97M-V missed our pass mark (0.5 eV and 15%). On the 26 reactions by which the slabs' methods were checked, the mean absolute error was 0.72 eV (21% of the mean size) in ωB97M-V, 0.85 (25%) in ωB97M(2) and 0.32 (9.4%) in CCSD(T). On the 3 that burn ligands, the mean absolute error was 1.68 eV (2.7% of the mean size) in ωB97M-V, 1.68 (2.7%) in ωB97M(2) and 0.32 (2.1%) in CCSD(T) (on the 1 that gave a value). No scored case had Rh or Ir. The double hybrid ωB97M(2) can break down on Ni and Co complexes: it gives 4.0 eV for Ni(CO)4 → Ni + 4 CO, over twice CCSD(T)'s 1.9. No scored case had Co.", "enthalpy_at_25_°C_eV": {"CCSD(T)": 1.86, "ωB97M-V": 0.74, "ωB97M(2)": 4.01}}}, "doses": [{"dose": "Ni(CO)4", "sum": "Ni(CO)4(g) → Ni(s) + 4 CO(g)", "steps": [{"step": "Ni(CO)4(g) → Ni(CO)4*", "rev-vdW-DF2": [-2.75, 0.0, 3.8, 3.7, 3.7], "r²SCAN+rVV10": [-3.07, 0.0, 3.8, 3.7, 3.7], "optB88-vdW": [-2.69, 0.0, 3.8, 3.7, 3.7], "RPBE": [-1.13, 0.0, 3.8, 3.7, 3.7]}, {"step": "Ni(CO)4* → Ni(CO)3* + CO*", "note": "Its lowest proposed path had no saddle. Any further barrier is the height of a pose on that path over the lowest one.", "rev-vdW-DF2": [-1.15, 0.0, 13.0, 13.1, 13.1], "r²SCAN+rVV10": [-1.12, 0.0, 13.0, 13.1, 13.1], "optB88-vdW": [-1.01, 0.0, 13.0, 12.9, 12.7], "RPBE": [-0.65, 0.03, 11.1, 11.1, 11.1], "log10_prefactor": 13.1}, {"step": "Ni(CO)3* → Ni(CO)2* + CO*", "note": "Its lowest proposed path had no saddle. Any further barrier is the height of a pose on that path over the lowest one.", "rev-vdW-DF2": [-0.18, 0.0, 13.0, 13.1, 13.1], "r²SCAN+rVV10": [0.09, 0.09, 11.8, 12.0, 12.2], "optB88-vdW": [-0.14, 0.0, 13.0, 13.1, 13.1], "RPBE": [-0.3, 0.0, 13.0, 13.1, 13.1], "log10_prefactor": 13.1}, {"step": "Ni(CO)2* → Ni(CO)* + CO*", "rev-vdW-DF2": [0.11, 0.24, 9.8, 10.3, 10.6], "r²SCAN+rVV10": [0.1, 0.2, 10.2, 10.6, 10.9], "optB88-vdW": [0.04, 0.17, 10.5, 10.8, 11.1], "RPBE": [0.01, 0.18, 10.4, 10.8, 11.0], "bonds_at_the_saddle": "Ni–O 3.23 Å", "log10_prefactor": 12.4}, {"step": "Ni(CO)* → Ni* + CO*", "rev-vdW-DF2": [-0.03, 0.09, 11.7, 11.9, 12.0], "r²SCAN+rVV10": [0.11, 0.16, 11.0, 11.3, 11.5], "optB88-vdW": [-0.06, 0.06, 12.0, 12.1, 12.2], "RPBE": [-0.14, 0.01, 12.6, 12.6, 12.6], "bonds_at_the_saddle": "Ni–C 2.98 Å", "log10_prefactor": 12.7}, {"step": "CO* → CO(g)", "times": "4", "rev-vdW-DF2": [2.01, 2.01, -4.7, -1.1, 1.4], "r²SCAN+rVV10": [2.03, 2.03, -4.9, -1.3, 1.2], "optB88-vdW": [1.93, 1.93, -3.9, -0.4, 2.0], "RPBE": [1.48, 1.48, 1.0, 3.6, 5.4], "log10_prefactor": 16.5}, {"step": "Ni* → Ni(s)", "reaction_energy_eV": {"rev-vdW-DF2": -1.17, "r²SCAN+rVV10": -1.26, "optB88-vdW": -1.11, "RPBE": -1.05}}]}]}, "competing_reactions": {"fastest_steps_of_each_reactant_and_ligand": {"Ni(CO)4*": [{"step": "Ni(CO)4* → Ni(CO)3* + CO*", "values": "as above"}, {"step": "Ni(CO)4* → Ni(CO)4(g)", "rev-vdW-DF2": [2.75, 2.75, -11.8, -6.8, -3.3], "r²SCAN+rVV10": [3.07, 3.07, -15.1, -9.6, -5.7], "optB88-vdW": [2.69, 2.69, -11.1, -6.2, -2.8], "RPBE": [1.13, 1.13, 5.5, 7.5, 8.9], "log10_prefactor": 17.4}], "HCHO*": [{"step": "HCHO* → HCO* + H*", "rev-vdW-DF2": [-0.39, 0.33, 11.1, 11.5, 11.8], "r²SCAN+rVV10": [-0.24, 0.41, 10.2, 10.8, 11.2], "optB88-vdW": [-0.32, 0.41, 10.2, 10.8, 11.2], "RPBE": [-0.35, 0.35, 10.9, 11.3, 11.6], "bonds_at_the_saddle": "C–H 1.55 Å", "log10_prefactor": 14.4}, {"step": "HCHO* → HCHO(g)", "rev-vdW-DF2": [1.02, 1.02, 7.0, 8.7, 9.9], "r²SCAN+rVV10": [1.3, 1.3, 4.0, 6.2, 7.8], "optB88-vdW": [1.02, 1.02, 7.0, 8.7, 9.9], "RPBE": [0.23, 0.23, 13.0, 13.1, 13.1], "log10_prefactor": 17.7}, {"step": "HCHO* → CH2* + O*", "rev-vdW-DF2": [-0.54, 0.82, 5.0, 6.4, 7.4], "r²SCAN+rVV10": [-0.55, 0.79, 5.3, 6.6, 7.6], "optB88-vdW": [-0.46, 0.89, 4.2, 5.7, 6.8], "RPBE": [-0.39, 0.95, 3.6, 5.2, 6.4], "bonds_at_the_saddle": "C–O 1.80 Å", "log10_prefactor": 13.6}], "CO*": [{"step": "CO* → CO(g)", "values": "as above"}, {"step": "CO* → C* + O*", "rev-vdW-DF2": [1.17, 2.83, -17.4, -12.2, -8.6], "r²SCAN+rVV10": [1.05, 2.79, -17.0, -11.9, -8.3], "optB88-vdW": [1.19, 2.84, -17.6, -12.3, -8.7], "RPBE": [1.51, 3.11, -20.4, -14.7, -10.7], "bonds_at_the_saddle": "C–O 1.83 Å", "log10_prefactor": 12.7}]}, "the_precursor_alone": {"about": "One dose and purge of the precursor on the clean face at 400 °C, in rev-vdW-DF2's simulation.", "gases_given_off_less_taken_up_per_nm2": {"CO(g)": 620000, "Ni(CO)4(g)": -160000}, "left_on_each_nm2": {}, "one_of_its_routes": "Ni(CO)4(g) → Ni(s) + 4 CO(g)", "steps": [{"step": "Ni(CO)4(g) → Ni(CO)4*", "values": "as above"}, {"step": "Ni(CO)4* → Ni(CO)3* + CO*", "values": "as above"}, {"step": "Ni(CO)3* → Ni(CO)2* + CO*", "values": "as above"}, {"step": "Ni(CO)2* → Ni(CO)* + CO*", "values": "as above"}, {"step": "Ni(CO)* → Ni* + CO*", "values": "as above"}, {"step": "CO* → CO(g)", "times": "4", "values": "as above"}, {"step": "Ni* → Ni(s)", "values": "as above"}]}, "by_thermodynamics": {"about": "Each reactant's most favourable overall reaction by itself or with the film, whatever its rate, among the calculated solids and this network's gases, by rev-vdW-DF2's free energy at 300 °C.", "Ni(CO)4": {"reaction": "Ni(CO)4(g) → Ni(s) + 2 C(s) + 2 CO2(g)", "electronic energy, and free energy at 200, 300 and 400 °C with each gas at 1 bar, in eV": {"rev-vdW-DF2": [-2.22, -2.36, -2.4, -2.44], "r²SCAN+rVV10": [-2.35, -2.49, -2.53, -2.57], "optB88-vdW": [-2.1, -2.24, -2.28, -2.31], "RPBE": [-1.62, -1.76, -1.8, -1.84]}, "agreement": "The functionals agree on the sign at 300 °C, where they differ by up to 0.73 eV, or 32% of its mean size."}, "HCHO": {"reaction": "HCHO(g) → 1/2 CO2(g) + 1/2 CH4(g)", "electronic energy, and free energy at 200, 300 and 400 °C with each gas at 1 bar, in eV": {"rev-vdW-DF2": [-1.35, -1.21, -1.19, -1.17], "r²SCAN+rVV10": [-1.45, -1.31, -1.29, -1.28], "optB88-vdW": [-1.33, -1.19, -1.17, -1.15], "RPBE": [-1.36, -1.22, -1.21, -1.19]}, "agreement": "The functionals agree on the sign at 300 °C, where they differ by up to 0.12 eV, or 10% of its mean size."}}, "decomposition_in_the_gas": {"method": "Single points in Gaussian bases in our DFT code, on PBE0-D3(BJ) structures, for the single steps that a search with the learned potential OrbMol-v2 found likeliest. Saddles have transition-state theory's rates, and bonds that break without one a ceiling, from rejoining at every collision. The rates are for 10 Pa of the vapour in 100 Pa of N2, and are forward ones alone, so less is lost where the products rejoin. Surfaces, chains and routes of several steps aren't counted, and can be far faster. Against 5 measured rates of silanes' and aluminium alkyls' eliminations at high pressure, the rates were off by a mean factor of 18.1 in ωB97M-V, 19.8 in PBE0-D3(BJ) and 86.0 in r²SCAN-D4. As free-energy barriers, in ωB97M-V, 8 differences between them of over 0.2 eV (0.68 on average) were 29% off, and 100% had the right sign. So ωB97M-V missed our pass mark (tenfold, with differences under 50% off and 85% right in sign). No transition metal's rate was checked, nor the slowing at low pressure. These rates aren't in the simulation.", "Ni(CO)4": {"fastest_at_400_°C": "Ni(CO)4 → Ni(CO)3 + CO", "doubts": ["Some of these results are doubtful; see the notes after them."], "log10 of a ceiling on the calculated channels' forward rate per second at 200, 300 and 400 °C": {"ωB97M-V": [4.4, 5.4, 6.0], "PBE0-D3(BJ)": [3.4, 4.7, 5.5], "r²SCAN-D4": [1.8, 3.6, 4.7], "ωB97M(2)": [0.3, 2.5, 3.9], "CCSD(T)": [2.6, 4.2, 5.1]}, "notes_on_the_results": {"doubts": ["ωB97M-V's energy of Ni(CO)4 → Ni(CO)3 + CO is 29 kJ/mol below CCSD(T)'s 131 (both electronic), so the main value is unsure."]}}, "HCHO": {"fastest_at_400_°C": "HCHO → CO + H2", "log10 of the calculated channels' forward rate per second at 200, 300 and 400 °C": {"ωB97M-V": [-27.2, -20.6, -16.0], "PBE0-D3(BJ)": [-26.6, -20.1, -15.5], "r²SCAN-D4": [-25.1, -18.9, -14.5], "ωB97M(2)": [-28.1, -21.3, -16.5], "CCSD(T)": [-27.1, -20.5, -15.9]}}}}, "simulated_growth": {"about": "Simulated every 25 °C. Growth is the metal's atoms a nm² in the last cycle, and counts from 0.15. It's unlimited, as in chemical vapour deposition, if it's over 30 or if a dose of the precursor by itself still deposits over a quarter as much after 200 to 1,900 s of it, on the shared steps, which lack any traps or routes that this cycle's add. That deposit may then still be changing, by tenfold or more. What one reactant deposits otherwise is named at about that share, and etching is a net loss of the metal. Such rates assume an endless supply of gas. Self-limited growth needn't be saturated, since the cycle may clear the residues that stop a reactant by itself. A window is where growth is self-limited, the metal's share of the deposit is within 9 at.% of the film's, the precursor doesn't go on depositing with its residues, and no foreign solid is named. One is named only if it's favoured at the end of every dose (in unlimited growth, of the precursor's), among the elements and the incomplete set of compounds, nearly all binary, that were calculated. The face also has to hold over one atom a nm² of each of its foreign elements, even if only in whole ligands, so a solid may be favoured within a window too. Of several, the one that gains most for each of its atoms is named, though another may be more stable. All four functionals put every checked deposition from a halide, a carbonyl or RuO4 too far uphill, by about half of its enthalpy's mean size, so a lack of growth, or etching, may be false even where they agree.", "doubt": "With no Hubbard U, rev-vdW-DF2 forms NiO from its elements with a static energy of -1.50 eV, 40% less in size than r²SCAN+rVV10's -2.51, so it may miss an oxide. The precursor's carbon has no sink in the model's main runs, so any that stays shuts the face, and limits the growth by assumption. A lack of deposition by the precursor alone, or a window's upper end, is therefore no sign that it's stable. In the other limit, if its carbon can also become graphite with no barrier, which may be too easy, the precursor alone first goes on depositing at 75 °C in rev-vdW-DF2. Only bare C atoms and chains become graphite, so any other fragments can jam the face, and delay that by over 100 K.", "rev-vdW-DF2": {"outcomes": {"50 °C": "no growth of Ni, with solid C favoured", "75 to 650 °C": "unlimited growth, with solid C favoured"}, "°C": [100, 150, 200, 250, 300, 350, 400], "Ni in a cycle": [3.4, 130, 2200, 21000, 100000, 160000, 160000], "Ni from the precursor alone, with no sink for its carbon": [3.4, 130, 2200, 22000, 120000, 160000, 160000], "Ni from the precursor alone, if its residues can form solids, and its carbon graphite, with no barrier": [3.4, 130, 2200, 22000, 120000, 160000, 160000], "C left in broken ligands by its first dose": [0, 0, 0, 0, 0, 0, 0], "at_50_°C_where_the_cycles_give_no_growth": {"left_on_each_nm2": {"CO*": 9.5, "H*": 1.2}, "most_limiting_step": "CO* → CO(g), in the dose and purge of Ni(CO)4. Its barrier on the bare face is 2.01 eV. Made ten times faster both ways, it raises the growth a few cycles later from 0.029 to 0.2, the most of 6 tried that pile up no residue. Over the last 20 of 200 more cycles the mean growth is 0.2 with that haste, and 0.029 without."}}, "r²SCAN+rVV10": {"outcomes": {"50 °C": "no growth of Ni, with solid C favoured", "75 to 650 °C": "unlimited growth, with solid C favoured"}, "°C": [100, 150, 200, 250, 300, 350, 400], "Ni in a cycle": [1.2, 38, 730, 6700, 36000, 120000, 160000], "Ni from the precursor alone, with no sink for its carbon": [1.3, 44, 870, 9500, 64000, 160000, 160000], "Ni from the precursor alone, if its residues can form solids, and its carbon graphite, with no barrier": [1.3, 44, 870, 9500, 64000, 160000, 160000], "C left in broken ligands by its first dose": [0, 0, 0, 0, 0, 0, 0], "at_50_°C_where_the_cycles_give_no_growth": {"left_on_each_nm2": {"H*": 18, "CO*": 9.5}, "most_limiting_step": "CO* → CO(g), in the dose and purge of HCHO. Its barrier on the bare face is 2.03 eV. Made ten times faster both ways, it raises the growth a few cycles later from 0.0031 to 0.17, the most of 8 tried that pile up no residue. Over the last 20 of 200 more cycles the mean growth is 0.17 with that haste, and 0.0031 without."}}, "optB88-vdW": {"outcomes": {"50 °C": "no growth of Ni, with solid C favoured", "75 to 650 °C": "unlimited growth, with solid C favoured"}, "°C": [100, 150, 200, 250, 300, 350, 400], "Ni in a cycle": [10, 350, 5400, 46000, 160000, 160000, 160000], "Ni from the precursor alone, with no sink for its carbon": [10, 350, 5400, 47000, 160000, 160000, 160000], "Ni from the precursor alone, if its residues can form solids, and its carbon graphite, with no barrier": [10, 350, 5400, 47000, 160000, 160000, 160000], "C left in broken ligands by its first dose": [0, 0, 0, 0, 0, 0, 0], "at_50_°C_where_the_cycles_give_no_growth": {"left_on_each_nm2": {"CO*": 9.5, "H*": 0.2}, "most_limiting_step": "CO* → CO(g), in the dose and purge of Ni(CO)4. Its barrier on the bare face is 1.93 eV. Made ten times faster both ways, it raises the growth a few cycles later from 0.11 to 0.73, the most of 7 tried that pile up no residue. Over the last 20 of 200 more cycles the mean growth is 0.73 with that haste, and 0.11 without."}}, "RPBE": {"outcomes": {"50 to 400 °C": "unlimited growth, with solid C favoured", "425 to 650 °C": "unlimited growth"}, "°C": [100, 150, 200, 250, 300, 350, 400], "Ni in a cycle": [740, 12000, 80000, 170000, 170000, 160000, 160000], "Ni from the precursor alone, with no sink for its carbon": [740, 12000, 80000, 170000, 170000, 160000, 160000], "Ni from the precursor alone, if its residues can form solids, and its carbon graphite, with no barrier": [740, 12000, 80000, 170000, 170000, 160000, 160000], "C left in broken ligands by its first dose": [0, 0, 0, 0, 0, 0, 0]}, "rev-vdW-DF2, if every adsorbate crowds every other": {"50 °C": "no growth of Ni", "75 to 650 °C": "unlimited growth, with solid C favoured"}}, "one_simulated_cycle": {"about": "Cycle 100 of rev-vdW-DF2's simulation at 75 °C, on each nm². Only the largest amounts are given.", "doses": [{"dose": "Ni(CO)4", "gases_given_off_less_taken_up": {"CO(g)": 1.5, "Ni(CO)4(g)": -0.38, "H2(g)": 0.1}, "left_after_its_purge": {"CO*": 9.5, "H*": 0.45}}, {"dose": "HCHO", "gases_given_off_less_taken_up": {"HCHO(g)": -0.63, "CO(g)": 0.63, "H2(g)": 0.52}, "left_after_its_purge": {"CO*": 9.5, "H*": 0.65}}]}, "simulated_window_up_to_400_°C": {"rev-vdW-DF2": "none", "r²SCAN+rVV10": "none", "optB88-vdW": "none", "RPBE": "none", "agreement": "No functional has one.", "rev-vdW-DF2, if every adsorbate crowds every other": "none"}}